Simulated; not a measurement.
{"formula": "Ba2MgIn2Sb4", "space_group": "C2/m", "property": "Bader charges", "method": {"name": "r²SCAN+rVV10, with Bader's analysis of the density", "program": "our DFT code", "known_error": "In our tests on over 100 crystals, our DFT code's and VASP's mean charges of an element differed by 0.01 e in the median, and by about 0.3 e at most, in perchlorates, where our DFT code's match a calculation with all the electrons."}, "notes": ["Sites are numbered by element in the order of the structure's list, and are given only where an element's atoms differ by 0.05 e or more.", "A Bader charge is not an oxidation state: in a salt it's usually smaller, and in an alloy it also counts how the atoms share the space.", "Our own script averages the atoms' charges, and gives any maximum of the density on a bond between two like atoms of a non-metal or metalloid to those atoms.", "Electrons between the atoms, as in an electride, count as an atom's unless the density has a maximum there.", "The values leave out spin–orbit coupling."], "structure": {"cell": {"a": 16.853, "b": 5.108, "c": 7.054, "beta": 110.46}, "sites": [["Ba", "4i", 0.1324, 0, 0.6033], ["Mg", "2a", 0, 0, 0], ["In", "4i", 0.3353, 0, 0.0001], ["Sb", "4i", 0.2017, 0, 0.1982], ["Sb", "4i", 0.4922, 0, 0.7367]], "relaxed_in": "r²SCAN+rVV10", "starting_structure": "a calculated one from the Alexandria database"}, "values": {"mean_charges_e": {"Ba": 1.29, "Mg": 1.51, "In": 0.26, "Sb": -1.15}, "charges_of_unlike_sites_e": {"Sb1": -1.1, "Sb2": -1.21}, "mean_basin_volumes_Å3": {"Ba": 28.7, "Mg": 8.6, "In": 24.3, "Sb": 42.4}}, "ground_state": {"method": "r²SCAN+rVV10", "program": "our DFT code", "energy_above_hull_meV_per_atom": 63, "magnetic_order": "none"}, "run_times": {"this_property": ["Our DFT code, r²SCAN+rVV10 single point with Bader charges (9 atoms, 320 k-points): 9 s on 16 vCPUs (AMD EPYC)."]}}